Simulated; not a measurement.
{"formula": "K3CrBrF6", "space_group": "Pbam", "property": "electric field gradients and quadrupole couplings", "method": {"name": "r²SCAN+U (U = 1 eV on Cr)", "program": "dft", "known_error": "In our tests on 74 crystals, none a known magnet or with a U, 83 quadrupole couplings lay typically 10% from the measured ones, but small ones can be far off, and in four salts with nearly degenerate d orbitals Fe's Mössbauer splittings were mostly 1.6 to 3 times too large."}, "notes": ["The gradients are for atoms at rest. Vzz is the tensor's principal value of largest size. A coupling is the size of eQVzz/h, for the isotope's tabulated quadrupole moment Q (Stone, IAEA, INDC(NDS)-0833, 2021). A site's number counts its element's sites in the structure's order.", "The gradients are those of the magnetic state, whose order, uneven filling of the orbitals or slight distortion can give a site a gradient or an asymmetry that the structure's symmetry forbids. Where it makes a site's atoms differ, the largest is given. An NQR line leaves out the hyperfine field of that order, which would split it.", "The remaining notes are on the crystal's structure and ground state.", "In our tests on five chlorides and bromides, the gap in r²SCAN with a U was up to 1.5 eV too narrow. We have tested no fluoride, whose gap may be several eV too narrow.", "r²SCAN+U can choose the wrong magnetic order, or give one to a crystal that really has none.", "With a U, an order of the d orbitals can distort a crystal far more than it really does."], "caution": "Some of these results are doubtful; see the notes after them.", "structure": {"cell": {"a": 8.233, "b": 8.282, "c": 6.056}, "sites": [["K", "2a", 0, 0, 0], ["K", "4h", 0.1585, 0.3404, 0.5], ["Cr", "2c", 0, 0.5, 0], ["Br", "2b", 0, 0, 0.5], ["F", "4g", 0.1557, 0.3438, 0], ["F", "8i", 0.1099, 0.6083, 0.2198]], "relaxed_in": "r²SCAN+U (U = 1 eV on Cr)", "starting_structure": "a calculated one from the Open Quantum Materials Database"}, "values": {"sites": {"K1": {"Vzz_1e21_V_per_m2": -3.16, "asymmetry": 0.03, "isotope": "39K", "quadrupole_coupling_size_MHz": 4.6, "highest_NQR_line_MHz": 2.3}, "K2": {"Vzz_1e21_V_per_m2": -1.58, "asymmetry": 0.09, "isotope": "39K", "quadrupole_coupling_size_MHz": 2.3, "highest_NQR_line_MHz": 1.15}, "Cr": {"Vzz_1e21_V_per_m2": 10.6, "asymmetry": 0.57, "isotope": "53Cr", "quadrupole_coupling_size_MHz": 38.3, "highest_NQR_line_MHz": 20.1}, "Br": {"Vzz_1e21_V_per_m2": 0.42, "asymmetry": 0.97, "isotope": "79Br", "quadrupole_coupling_size_MHz": 3.13, "highest_NQR_line_MHz": 1.8}, "F1": {"Vzz_1e21_V_per_m2": 8.22, "asymmetry": 0.63}, "F2": {"Vzz_1e21_V_per_m2": 9.63, "asymmetry": 0.34}}}, "ground_state": {"method": "r²SCAN+U", "program": "dft", "energy_above_hull_meV_per_atom": 91, "magnetic_order": "ferromagnetic", "kind_of_order_is_decided_in_this_method": false}, "notes_on_the_results": {"notes": ["By Löwdin's projections, Br's p orbital along the axis of Vzz holds 1.93 electrons, and the two across it 1.93 each on average. These counts move charge from anions to cations, so they compare only between sites with like neighbours, and to about 0.03 electron. In our tests an imbalance of under 0.2 electron followed the gradient poorly.", "Where the asymmetry is near 1, Vzz's sign and axis say little.", "The remaining notes are on the crystal's structure and ground state.", "The crystal's structure is within 0.1 Å of space group P4/mbm.", "The crystal's relaxation began in space group P4/mbm with 22 atoms in the primitive cell, and didn't keep that symmetry.", "The magnetic order is undecided, since the lowest states are too close to rank with confidence.", "The electrons with a U may settle in several states, and this is the lowest that a search found in this cell."]}, "run_times": {"this_property": ["r²SCAN+U single point with electric field gradients (22 atoms, 108 k-points, spin-polarised): 56 s on 16 vCPUs (Intel Xeon).", "r²SCAN+U single point (22 atoms, 108 k-points, spin-polarised): 57 s on 16 vCPUs (Intel Xeon).", "Together these used 30 vCPU-minutes."]}}